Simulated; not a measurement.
{"formula": "K2Ce2HfS6", "space_group": "C2/m", "property": "refractive index and optical absorption", "method": {"name": "r²SCAN+rVV10 by independent particles, moved to HSE06's gap, without excitons, local fields, phonons or spin–orbit coupling", "program": "dft", "known_error": "We have no test on magnets, and in our tests on 54 other crystals with direct gaps over 1.2 eV, it missed the refractive index measured below the gap by 3% on average."}, "notes": ["Spin–orbit coupling, which is left out, splits a partly filled f shell, and may change the gap and this spectrum markedly.", "The onsets share the error of HSE06's gap. We have no test on such magnets, and in our tests on 44 magnetic insulators of 3d metals HSE06 missed the measured gap by 0.7 eV on average.", "Coordinates of k are in the reciprocal axes of the conventional cell.", "The remaining notes are on the crystal's structure and ground state.", "r²SCAN leaves the 4f electron of trivalent Ce at the Fermi level, which can make an insulator a metal. A partly filled 4f shell has several states in r²SCAN, and a calculation can end in one that is up to 0.1 eV per atom above the lowest.", "Beside the open 4f shell of trivalent Ce, Eu or Yb, the gap in r²SCAN+rVV10 usually opens at the 4f levels, and was 4 to 8 times too narrow in our tests on five oxides.", "r²SCAN+rVV10 can choose the wrong magnetic order, or give one to a crystal that really has none."], "caution": "Some of these results are doubtful; see the notes after them.", "structure": {"cell": {"a": 7.059, "b": 12.006, "c": 7.714, "beta": 108.03}, "sites": [["K", "4g", 0, 0.1719, 0], ["Ce", "4h", 0, 0.3344, 0.5], ["Hf", "2c", 0, 0, 0.5], ["S", "4i", 0.2315, 0, 0.301], ["S", "8j", 0.2201, 0.1533, 0.6993]], "relaxed_in": "r²SCAN+rVV10", "starting_structure": "a calculated one from the Alexandria database"}, "values": {"refractive_index_at_long_wavelengths": 2.05, "electronic_permittivity": 4.22, "refractive_index_at_589_nm": 2.12, "refractive_index_at_589_nm_by_polarisation": {"perpendicular to the ab plane": 2.0, "along a": 2.18, "along b": 2.18}, "birefringence_at_long_wavelengths": 0.155, "birefringence_at_589_nm": 0.185, "abbe_number": 18, "onset_of_direct_absorption_at_1_per_μm_eV": 2.9, "onset_above_band_gap_eV": 0.12, "onset_of_direct_absorption_at_10_per_μm_eV": 5.26, "direct_absorption_at_589_nm_per_μm": 0, "efficiency_of_an_ideal_solar_cell_0.5_μm_thick_by_direct_absorption_percent": 5.2}, "ground_state": {"method": "r²SCAN+rVV10", "program": "dft", "energy_above_hull_meV_per_atom": 38, "magnetic_order": "ferromagnetic", "kind_of_order_is_decided_in_this_method": false}, "notes_on_the_results": {"notes": ["Every transition is moved up by 2.20 eV, which makes the least direct gap 2.81 eV, as in HSE06. The band gap in HSE06 is 2.78 eV, and without phonons nothing is absorbed between the two. The spectrum's run in the DFT code moved the transitions up by 1.73 eV, and our own script moved them from there to HSE06's direct gap, keeping their dipoles and finding the change in ε₁ by the Kramers–Kronig relation.", "The transition across r²SCAN+rVV10's least direct gap, at the zone-boundary point k = (0, 1, 0), is weak: its Kane energy 2|p|²/m is 0.02 eV, as a mean over polarisations. That is summed over the 2 transitions within about 0.03 eV of the lowest. The first transition at that point whose mean Kane energy is 1 eV or more lies 2.33 eV higher.", "Some polarisation reaches 1 per μm at 2.84 eV, but from 4.75 to 5.12 eV none does, and only at 5.16 eV do they all. The first polarisation lies at 22° from a and the last at 29° from a, 51° apart. In between, the strongest absorption falls back to 0.44 per μm, at 5.08 eV.", "Up to 10 eV, the mean ε₂, smoothed by 0.1 eV, has peaks of 0.51 at 3.1 eV, 7.6 at 5.7 eV, 5.2 at 6.4 eV and 6.9 at 8.9 eV.", "The mean indices, the absorption, its onsets and the efficiency are from n and k averaged over the three principal polarisations, whose permittivities are the eigenvalues of the complex tensor. The electronic permittivity is the mean of those eigenvalues in the static limit, and so needn't be the mean index squared.", "Sunlight (AM1.5G) offers 3.3 mA/cm² above the band gap of 2.78 eV, of which a film 500 nm thick on a mirror, with no reflection at its front, absorbs 2.3. With only the radiative loss of a perfect absorber with that gap, a film's efficiency would be 5.2%. That is as uncertain as the absorption near the edge.", "The shift exceeds the gap that it corrects, so the strength of the absorption near the edge is uncertain. Where that absorption is strong, the index is uncertain too, even at long wavelengths. In a magnet one shift for all transitions is crude, and those within an ion's own shell, which colour many such crystals, are missing. r²SCAN+rVV10 misplaces the f levels of Ce, so the transitions from or to them are unreliable.", "A weaker band lies below the main absorption, and the onset at 1 per μm may be either's.", "The remaining notes are on the crystal's structure and ground state.", "The magnetic order is undecided, since the lowest states are too close to rank with confidence.", "The magnetic order is in doubt, since the runs that ranked the orders may have filled the orbitals differently.", "Two rougher runs on one structure, from the same starting spins, ended 32 meV per atom apart, probably in different states of the electrons, so the differences between the crystal's magnetic orders are in doubt.", "A run with spin–orbit coupling can settle in several states, so it was started both afresh and from the saved density of a run without the coupling. The start from the density gives the values with the coupling, since it ended 72 meV per Ce atom below the fresh start, which had a gap of 0.60 eV. These starts can't rule out a still lower state. Each run that read the density was on the DFT code, and its time includes a repeat of the run that saved it."]}, "run_times": {"this_property": ["HSE06 single point with band energies, 2 runs (11 atoms, 3×3×3 k-mesh, bands at 6 k-points, spin-polarised): 4.1 to 6.6 min each on 16 vCPUs (Intel Xeon).", "PBEsol+U single point (11 atoms, 8 k-points, spin-polarised): 65 s on 4 vCPUs (Intel Xeon).", "PBEsol+U single point (11 atoms, 8 k-points, spin-polarised): 6 s on 16 vCPUs (Intel Xeon).", "PBEsol+U search for the lowest filling of the orbitals (11 atoms, 8 k-points, spin-polarised, light settings): 23 s on 4 vCPUs (Intel Xeon).", "r²SCAN+rVV10 single point with independent-particle optics, 2 runs (11 atoms, 160 k-points, spin-polarised): 3.4 min (1 k-point for the optics, 47 empty bands) and 8.8 min (85 empty bands, k·p interpolation between the k-points) on 16 vCPUs (AMD EPYC).", "Together these used 6.3 vCPU-hours.", "Of these, the runs added for an absorption spectrum (methods run: r²SCAN+rVV10) used 3.3 vCPU-hours.", "A calculation may also rest on runs that weren't added for it."]}}